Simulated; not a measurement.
{"step": "SiBrN(CH3)2* → N(CH3)2* + SiBr*", "face": "tetragonal MoSi₂(112)", "about": "Part of a network of reactions for the thermal atomic layer deposition of MoSi2 on itself. The slab was cut from the crystal at rev-vdW-DF2's lattice (a = 3.215, c = 7.867 Å), and is 8.3 Å thick, with its lowest 57% of atoms held and Si outermost. In rev-vdW-DF2 it had the lowest surface energy of 19 endings of 9 low-index faces that aren't polar, each in its smallest cell, at chemical potentials midway between those of the film's equilibria with its two neighbouring solids. In rev-vdW-DF2's tests of this slab with Cl, CO and an adatom, a finer k-mesh than the energies' moved an energy of adsorption by up to 0.02 eV (1.8%), a wider cell (where the site was the same) by 0.03 eV (2.3%), and more held layers by 0.09 eV (7.4%), where the percentages are of those energies' mean size. Its outer atoms shift off their symmetric places, in patterns that lie within 0.02 eV a cell of one another. The film is taken to be this form of the crystal, though it may grow in another, or be amorphous.", "method": "Plane-wave PAW DFT in our DFT code. rev-vdW-DF2 made the structures and vibrations, from starts that learned potentials proposed, and r²SCAN+rVV10, optB88-vdW and RPBE are single points on those structures. optB88-vdW is close kin to rev-vdW-DF2, so their agreement shows little, and RPBE has no dispersion, so it binds large fragments too weakly. A star marks what is adsorbed. Each fragment is alone in its cell on a clean face, where a film that grows is crowded and rough. Energies are electronic, with no zero-point energy unless they say so. The slab is Mo24Si60, with its lowest 48 atoms held, in a cell of 1.24 nm² by 25 Å, with a dipole correction. Its k-mesh is 2×2 shifted for structures and 3×3 for energies, which are extrapolated from a Gaussian smearing of 0.2 eV. Each energy had a search for lower electronic states. rev-vdW-DF2's also tested for a magnet, and the other methods have spin only where it found one. Wavenumbers are with the slab held still, so by the reduced mass the stretch of a bond to one of its atoms is too low, by up to about half where that atom is much the lighter. Reactants and products are each at their lowest found, and apart, from runs that aren't among those timed here. Atoms count as bonded within 1.22 times the sum of their covalent radii plus 0.1 Å, and hollows of different stacking aren't told apart.", "search": "The learned potential PET-MAD began 18 scans and 40 guesses with the bonds half made, and refined the lowest, which it also tried at 24 other places. Another learned potential climbed from 32 copies of the lowest tops. DFT tried 2 of the lowest paths, and a lower one may exist. Moves between sites and conformers are taken to be faster than the step. One calculator jumped between all these structures, which is the likely cause of any warning on its trajectory's energy.", "known_errors": ["Against 15 barriers of small molecules on Ru, Rh, Ir and NiAl, derived from measurements (three are those of functionals that match molecular beams, one of them RPBE), the mean absolute error was 0.41 eV (46% of the mean size) in rev-vdW-DF2, 0.50 (55%) in r²SCAN+rVV10, 0.35 (39%) in optB88-vdW and 0.16 (18%) in RPBE. On average rev-vdW-DF2 put the 7 from the gas 0.56 eV (77%) too low, the 5 splittings on the surface 0.29 eV (31%) too low and the 3 recombinations 0.28 eV (22%) too high. In rev-vdW-DF2, 29 differences between them of over 0.2 eV (0.87 on average) were 58% off, and 86% had the right sign. So rev-vdW-DF2 missed our pass mark (0.2 eV and 25%, with differences under 50% off and 85% right in sign). RPBE met it. Trends between faces are barely tested. No measured case had a halogen, a precursor or a large ligand, or was on Mo or a silicide.", "A random 162 steps were searched again on PET-MAD alone, about three times as hard and from another seed. In rev-vdW-DF2 its top was over 0.1 eV lower (about 14% of a typical barrier) in 24, and that much higher in 11. Only 10 of the lower ones were converged saddles that lead to the products, and those were at most 0.5 eV lower.", "As a test of the program alone, VASP made r²SCAN+rVV10 single points on the same structures for 1099 steps of smaller fragments without spin. Its barriers differed from our DFT code's by a mean 0.004 eV (0.6% of their mean size), and by at most 0.03."], "outcome": "The top is a saddle that was converged on DFT's forces, with a negative curvature along its mode. DFT relaxations from its two sides gave the structures before and after it. Those could stop at 0.05 eV/Å, so either may be a shelf and no true minimum.", "top_above_the_reactants_eV": {"rev-vdW-DF2": 0.09, "r²SCAN+rVV10": 0.13, "optB88-vdW": 0.14, "RPBE": 0.04, "range": "0.10 eV, of values near zero (0.05 eV without RPBE)"}, "reaction_energy_eV": {"rev-vdW-DF2": 0.05, "r²SCAN+rVV10": 0.05, "optB88-vdW": 0.08, "RPBE": -0.26, "range": "0.34 eV, 309% of their mean size (0.03 eV without RPBE)", "signs": "differ, but only by RPBE's"}, "rates": {"about": "By transition-state theory, at kT/h over the highest in free energy of the top and the two sides, with no tunnelling, diffusion or count of equivalent paths. Where two fragments meet, a constant is per site, and is to be multiplied by both coverages. The adsorbate's atoms vibrate harmonically on a rigid slab, with imaginary modes and those under 50 cm⁻¹ raised to that, which understates the entropy of what is loosely bound.", "°C": [200, 300, 400], "forward": {"rev-vdW-DF2_zero_point_change_to_the_top_eV": -0.04, "rev-vdW-DF2_prefactor_over_the_top_at_300_°C_per_s": "6.9e+12", "log10_rate_constant_per_s": {"rev-vdW-DF2": [12.3, 12.4, 12.5], "r²SCAN+rVV10": [11.9, 12.1, 12.2], "optB88-vdW": [11.7, 11.9, 12.1], "RPBE": [12.8, 12.8, 12.9], "range": [1.1, 0.9, 0.8], "range_without_RPBE": [0.6, 0.5, 0.4]}}, "backward": {"rev-vdW-DF2_zero_point_change_to_the_top_eV": 0.01, "rev-vdW-DF2_prefactor_over_the_top_at_300_°C_per_s": "2.6e+11", "log10_rate_constant_per_s": {"rev-vdW-DF2": [10.9, 11.0, 11.0], "r²SCAN+rVV10": [10.5, 10.6, 10.8], "optB88-vdW": [10.6, 10.7, 10.8], "RPBE": [8.1, 8.7, 9.1], "range": [2.8, 2.3, 1.9], "range_without_RPBE": [0.4, 0.4, 0.2]}}}, "in_rev-vdW-DF2": {"apart": {"SiBrN(CH3)2*": "N to 1 Si; Si to 1 Mo and 2 Si", "N(CH3)2*": "N to 1 Si", "SiBr*": "Si to 1 Mo and 4 Si"}, "along_the_path": {"before": {"eV_against_the_top_on_the_structures_mesh": -0.08, "parting_N5–Si10_Å": 2.02, "bonded": "N to 1 Si; Si to 1 Mo and 4 Si"}, "top": {"eV_against_the_top_on_the_structures_mesh": 0.0, "parting_N5–Si10_Å": 2.49, "bonded": "N to 1 Si; Si to 1 Mo and 4 Si"}, "after": {"eV_against_the_top_on_the_structures_mesh": -0.13, "parting_N5–Si10_Å": 3.37, "bonded": "N to 1 Si; Si to 2 Mo and 4 Si"}}, "at_the_top": {"bonds_to_the_slab_Å": {"N5–Si(s)": [1.78], "Si10–Si(s)": [2.47, 2.54, 2.58, 2.58], "Si10–Mo(s)": [2.65]}, "own_bonds_Å": {"C1–N5": 1.47, "N5–C6": 1.46, "Si10–Br11": 2.31}, "bader_charge_e": -0.76, "bader_charges_e": {"C1": 0.31, "N5": -1.4, "C6": 0.32, "Si10": 0.52, "Br11": -0.61}, "work_function_eV": {"clean": 4.58, "with_it": 4.27}, "d_band_centre_of_the_bonded_atoms_when_clean_eV": -0.28, "largest_move_of_a_slab_atom_Å": 0.72, "wavenumbers_cm-1": "42i 40 84 96 113 137 158 191 224 250 276 292 327 399 535 916 1031 1067 1119 1131 1225 1382 1405 1419 1429 1434 1448 2894 2903 2963 2970 3003 3011", "structure_Å": "C1 0.00 0.00 2.62; H2 0.61 0.71 2.03; H3 -0.94 0.51 2.91; H4 0.56 -0.28 3.53; N5 -0.29 -1.20 1.83; C6 -0.96 -2.23 2.62; H7 -1.11 -3.14 2.02; H8 -1.95 -1.88 2.96; H9 -0.35 -2.47 3.50; Si10 1.76 -1.84 0.55; Br11 2.71 -2.20 2.62; Si(s) -0.63 -1.00 0.09; Si(s) 2.14 -2.23 -1.86; Mo(s) 1.33 0.17 -1.11; Si(s) 0.47 -3.80 -0.44; Si(s) 3.78 -0.59 -0.45"}}, "doubts": ["Some of these results are doubtful; see the notes after them."], "notes_on_the_results": {"doubts": ["SiBr* moves distant atoms of the slab by up to 0.43 Å, so its energy may include a change of the face itself."]}, "run_times": ["a search for a fragment's poses with the learned potential PET-MAD (95 atoms): 751 s on 16 vCPUs (AMD EPYC).", "a search for a step's saddles with the learned potential PET-MAD (95 atoms): 933 s on 16 vCPUs (AMD EPYC).", "rev-vdW-DF2 search for a saddle and its ends in our DFT code, with the learned potential PET-MAD choosing the steps (95 atoms): 731 s on 16 vCPUs (AMD EPYC).", "rev-vdW-DF2 relaxation of a slab in our DFT code (84 atoms): 23 s on 16 vCPUs (AMD EPYC).", "rev-vdW-DF2 single point on a slab in our DFT code, with a search for lower electronic states, 3 runs (84 to 95 atoms): 16 to 295 s each on 16 vCPUs (AMD EPYC).", "r²SCAN+rVV10 single point on a slab in our DFT code, with a search for lower electronic states, 2 runs (84 to 95 atoms): 92 to 179 s each on 16 vCPUs (AMD EPYC).", "optB88-vdW single point on a slab in our DFT code, with a search for lower electronic states, 2 runs (84 to 95 atoms): 29 to 69 s each on 16 vCPUs (AMD EPYC).", "RPBE single point on a slab in our DFT code, with a search for lower electronic states, 2 runs (84 to 95 atoms): 41 to 44 s each on 16 vCPUs (AMD EPYC).", "searches for saddles and their ends with a learned potential, and not DFT (95 atoms): 21 s on one shared H100.", "rev-vdW-DF2 force constants of an adsorbate by finite differences in our DFT code, 2 runs (95 atoms): 507 to 742 s each on 16 vCPUs (AMD EPYC)."]}